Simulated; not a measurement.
{"title": "A matched pair for the selective deposition of HfO₂: HfCl₄, with AcOH as the inhibitor, on Cu(111) and on Ta₂O₅", "precursor": "HfCl₄ [hafnium tetrachloride]", "inhibitor": "AcOH [acetic acid]", "co-reactant": "H₂O [water]", "series": ["Selective deposition: HfCl₄ [hafnium tetrachloride], after each inhibitor, on two surfaces. The first is bare Cu(111), and the second is amorphous Ta₂O₅ with 4.7 OH per nm²", "Selective deposition: HfCl₄ [hafnium tetrachloride], after AcOH [acetic acid], on two surfaces. The first is bare Cu(111), and the second is each member in turn"], "method": "Plane-wave PAW DFT, on periodic slabs. Learned potentials quenched any glass and proposed the poses and paths, and r²SCAN+rVV10 refined the lowest, so it gives the structures, bond lengths and charges. The other functionals' energies are single points on those structures, with hybrids only where the slab has a gap. A lower pose or path may exist, and only a few sorts of first reaction were searched. On a layer those were up to three sorts at what is left of the surface, and one attack on the inhibitor.", "known_errors": "Such calculations failed our test of whether they predict a measured selectivity. A kinetic rule, which we fixed beforehand, turned their energies into a call of growth on one surface, on the other, or with no selectivity. It was right for 22 of 50 published cases (44%), where always saying “no selectivity” is right for 25. Of the 25 selective cases it got 6 and had 3 backwards, and it called 9 of the other 25 selective. Where all the functionals agreed it was right for 19 of 38. On 24 further cases it got 11, as does that same guess. This tests the slabs, the energies and that rule together, and says nothing of any one energy's accuracy. The simpler comparisons of rates that are given here weren't tested themselves, and neither they nor the methods' agreement should be read as a forecast of whether or where a film grows. Each surface is one small, ideal patch, which is taken to stay as it is. A rate is that of the most reactive site that was found, however scarce, so a face with few such sites can seem as reactive as one with many. Steps, grain boundaries, dirt, later reactions, the precursor's decomposition in the gas and the growth of nuclei are left out, so a ratio of first steps' rates isn't a film's selectivity. This method's transition states missed our check against measurements: r²SCAN+rVV10 put 18 of 19, mostly of small molecules on silicon and metals, lower against the gas than experiments do, and was off by 0.38 eV on average (76% of their mean size, or 3.7 decades in a rate at 250 °C), and rev-vdW-DF2 by 0.30 eV (59%). A second check judged r²SCAN+rVV10's mean errors by pass marks that we fixed beforehand. Its measurements are mostly of small molecules, and its desorptions mostly of weakly bound ones, near 200 K. The 55 free-energy barriers to desorption from metals were 22% off, mostly too high, which passes, but is no better than guessing one value for all (rev-vdW-DF2 was 30% off, mostly too low, and misses). Without Au and Ag r²SCAN+rVV10's error is 32%, which would miss. The 31 on bare oxides and graphite were 18% off, which passes (rev-vdW-DF2 was 29% off, and misses). The 20 prefactors of desorption were 1.5 decades off, mostly too high, which only just passes, but is no better than guessing one value for all. The 16 free-energy barriers to a first reaction on metals were 26% off, mostly too low, which misses (rev-vdW-DF2 was 26% off, mostly too low, and misses). The 14 free-energy barriers to a layer's decomposition on metals were 51% off, mostly too high, which misses, and is no better than guessing one value for all (rev-vdW-DF2 was 50% off, and misses). The worst was four times too high, in a perfect layer that left its fragments no free site, and 3 more layers gave no value. The 10 chances that a precursor reacts at a collision were 4.2 decades off, too high in 8, which misses, and is no better than guessing one value for all (rev-vdW-DF2 was 4.0 decades off, too high in 8, and misses). About half of those references are our estimates from the dose that saturates a face, whereas the calculation is for its best site. The 12 chances that H₂ or CH₄ reacts at a collision with a metal were 1.6 decades off, too high in 12, which passes (rev-vdW-DF2 was 1.0 decades off, too high in 10, and passes). The 43 full layers' densities were 27% off, which misses. On metals the outcome was right for 42 of 43 molecules that react on heating, and 18 of 27 that leave whole, which misses. Another 5 of its slowest cases hadn't ended. No rate was checked for a precursor of Mo, Ru or Hf, on a native oxide, or for any precursor on a layer. The Ta₂O₅ slab isn't in its lowest form. The values here count from the slab as it was prepared, unless they say otherwise.", "definitions": "Energies are electronic ones, in eV, with no zero-point term. A binding energy, a top and a reaction energy count from the surface and the molecule apart, and are negative where they lie lower. A reaction's top is its highest saddle, or what stands in for one, and its products may lie higher still. Its barrier is that top above the whole molecule's bound state, as it's given. No barrier was searched between that state and the gas or a path's start, so the desorption barrier is taken as the binding's size. A reaction's values are those of the site where its path was followed, and its product may lie lower at another. A table of the fastest reaction's rates takes each method's own fastest at each temperature. But on a layer each reaction's way in from the gas was followed too, and gives the top where it's the harder step. A layer's loss counts from the intact layer, with any co-reactant apart. It's that of one of the better-held molecules, so a weaker one may go sooner, and the last ones later. A method that has no value for it is given r²SCAN+rVV10's in the fates. Those and the uptakes are a freshly dosed layer's, before any co-reactant. A star marks what is bound to the surface, and ·H a molecule or ligand that has taken up a hydrogen.", "rates": {"about": "Rates are by transition-state theory, from each named method's energies on r²SCAN+rVV10's structures, with a value for each temperature. The spread is the range of the methods' logarithms. rev-vdW-DF2 and optB88-vdW are close kin, so their agreement shows little. Gases are ideal, with their translation, rigid rotation, symmetry number and spin. Calculated vibrations are r²SCAN+rVV10's harmonic ones, of the whole molecule and of the surface's light atoms that it engages. A small imaginary one counts as real, and any under 50 cm⁻¹ is raised to that. Vibrations from the clean face are r²SCAN+rVV10's harmonic ones for the same sort of state without the inhibitor, so they leave out any entropy that crowding takes. Estimated vibrations come from a rule of ours, which turns a gas's rigid motions into soft vibrations and is fitted to calculated ones, so their prefactors are only typical ones. On 919 calculated states, most of them outside that fit, it misses the free energy's thermal part by 12% on average (about 13-fold in a rate at 280 °C), and by far more with bulky ligands, so it's shifted to match a like calculated state where there is one. Every site is taken to cover 0.2 nm², to match the calculated one, to ignore its neighbours and to trap each molecule that strikes it while it's empty. Desorption follows from that by detailed balance. “At once” marks a constant over kT/h, about 10¹³ s⁻¹, where this theory fails and no spread is given. A reaction's rate is how fast an unreacted site is converted for good, if that were its only reaction. A product can fall back until its by-product leaves, or until a further step uses it up, which is assumed to take a second. Only the time that a site spends unreacted is counted, so a rate can exceed that step's. A layer's group that leaves as a molecule counts as lost only once it's in the gas. An H atom that splits off an arriving molecule on a metal is assumed not to return. The rate includes the wait for a molecule, so it can't exceed the collisions, and methods that all reach that limit may still differ on the barrier. Tunnelling, other conformers and a weakly bound molecule's free gliding are left out, so the spread isn't the whole error. These are single steps on an ideal face, and not rates of growth.", "celsius": [150, 250, 350], "pressures_Pa": {"precursor": 10, "inhibitor": 100, "co-reactant": 100}}, "surfaces": {"Cu(111)": {"is": "bare Cu(111)", "work_function_eV": {"r²SCAN+rVV10": 4.93}}, "Ta₂O₅": {"is": "amorphous Ta₂O₅ with 4.7 OH per nm²", "note": "This is one patch of 1.3 nm² of one glass, whose sites differ from each other and from other patches'.", "slab's_band_edges_from_the_vacuum_eV": {"r²SCAN+rVV10": {"highest_filled": -6.63, "lowest_empty": -2.87}, "HSE06-D3(BJ)": {"highest_filled": -7.41, "lowest_empty": -2.54}}}}, "precursor_on_the_clean_surfaces": {"Cu(111)": {"cell": "0.88 nm², 64 atoms before the gas, 4×4 k-points and 510 eV", "whole_molecule": {"held_by": "4 bonds between its Hf and the face's Cu and 3 bonds between its Cl and the face's Cu", "shortest_distances_Å": {"its Hf to the face's Cu": 2.51, "its Cl to the face's Cu": 2.43}, "its_most_stretched_bond": "Hf–Cl, by 8%", "bader_charge_of_the_bound_molecule_e": -0.3, "binding_energy_eV": {"r²SCAN+rVV10": -1.24, "rev-vdW-DF2": -0.72, "optB88-vdW": -0.78, "spread": "0.52 eV (42%)"}, "vibrations": "calculated", "desorption": {"log10_prefactor_per_second_at_250_C": 16.5, "log10_rate_constant_per_second": {"r²SCAN+rVV10": [3.0, 5.6, 7.4], "rev-vdW-DF2": [9.2, 10.6, 11.6], "optB88-vdW": [8.5, 10.1, 11.1], "spread": [6.2, 5.0, 4.2]}}}, "fastest_reaction_by_r²SCAN+rVV10_at_250_C": {"equation": "HfCl₄ → HfCl₃* + Cl*", "doubts": ["Some of these results are doubtful; see the notes after them."], "sort": "scission of its Hf–Cl bond", "lengths_at_its_top_Å": {"Hf–Cl, parting": 2.95}, "bader_charge_of_the_gas's_atoms_at_its_end_e": -0.21, "reaction_energy_eV": {"r²SCAN+rVV10": -1.19, "rev-vdW-DF2": -0.71, "optB88-vdW": -0.77, "spread": "0.48 eV (40%)"}, "vibrations": "calculated", "log10_prefactor_per_second_at_250_C": 12.8, "notes_on_the_results": {"doubts": ["By r²SCAN+rVV10 at 250 °C its product mostly falls back, so its rate rests on the assumed further step, and would be higher if that is quicker, as when its parts move apart on the metal or one of them desorbs."]}}}, "Ta₂O₅": {"whole_molecule": {"held_by": "2 bonds between its Hf and the face's O, 1 bond between its Cl and the face's Ta and 2 hydrogen bonds between its Cl and the face's H", "shortest_distances_Å": {"its Hf to the face's O": 2.13, "its Cl to the face's Ta": 2.62, "its Cl to the face's H": 2.24}, "its_most_stretched_bond": "Hf–Cl, by 11%", "bader_charge_of_the_bound_molecule_e": -0.06, "binding_energy_eV": {"r²SCAN+rVV10": -2.21, "rev-vdW-DF2": -1.84, "optB88-vdW": -2.1, "HSE06-D3(BJ)": -2.33, "ωB97M-V": -2.36, "spread": "0.52 eV (24%)"}, "vibrations": "calculated", "desorption": {"log10_prefactor_per_second_at_250_C": 17.9, "log10_rate_constant_per_second": {"r²SCAN+rVV10": [-7.1, -2.3, 0.9], "rev-vdW-DF2": [-2.7, 1.3, 3.9], "optB88-vdW": [-5.7, -1.2, 1.9], "HSE06-D3(BJ)": [-8.6, -3.5, -0.1], "ωB97M-V": [-8.9, -3.8, -0.3], "spread": [6.2, 5.1, 4.2]}}}, "fastest_reaction_by_r²SCAN+rVV10_at_250_C": {"equation": "O–H* + HfCl₄ → O–HfCl₃* + HCl", "sort": "exchange of its Cl with the face's O–H", "lengths_at_its_top_Å": {"O–H, parting": 1.37, "H–Cl, forming": 1.44, "Hf–O, forming": 2.04}, "reaction_energy_with_the_by_product_in_the_gas_eV": {"r²SCAN+rVV10": -1.47, "rev-vdW-DF2": -1.23, "optB88-vdW": -1.43, "HSE06-D3(BJ)": -1.6, "ωB97M-V": -1.63, "spread": "0.40 eV (27%)"}, "desorption_barrier_of_the_by_product_eV": {"r²SCAN+rVV10": 0.3, "rev-vdW-DF2": 0.3, "optB88-vdW": 0.33, "HSE06-D3(BJ)": 0.43, "ωB97M-V": 0.23, "spread": "0.20 eV (67%)"}, "vibrations": "calculated and estimated", "log10_prefactor_per_second_at_250_C": 13.5, "notes_on_the_results": {"doubts": ["A path with a saddle 0.28 eV lower was passed over, for its poorer product or its other stages."]}}, "other_reactions": [{"equation": "HfCl₄ → HfCl₃* + Cl*", "doubts": ["Some of these results are doubtful; see the notes after them."], "r²SCAN+rVV10": {"reaction_energy_eV": -2.2}, "notes_on_the_results": {"doubts": ["At 250 °C its product mostly falls back.", "Its top has no imaginary vibration among the atoms that were moved, so it's very flat, or needs more of the face to move."]}}]}}, "inhibitor_on_the_clean_surfaces": {"Cu(111)": {"cell": "0.88 nm², 64 atoms before the gas, 4×4 k-points and 540 eV", "whole_molecule": {"held_by": "1 bond between its O and the face's Cu", "shortest_distances_Å": {"its O to the face's Cu": 2.08}, "bader_charge_of_the_bound_molecule_e": -0.03, "binding_energy_eV": {"r²SCAN+rVV10": -0.67, "rev-vdW-DF2": -0.47, "optB88-vdW": -0.52, "spread": "0.20 eV (30%)"}, "vibrations": "calculated", "desorption": {"log10_prefactor_per_second_at_250_C": 16.1, "log10_rate_constant_per_second": {"r²SCAN+rVV10": [9.0, 10.4, 11.3], "rev-vdW-DF2": [11.4, 12.3, 12.9], "optB88-vdW": [10.8, 11.8, 12.5], "spread": [2.4, 1.9, 1.6]}}}, "fastest_reaction_by_r²SCAN+rVV10_at_250_C": {"equation": "AcOH → OAc* + H*, by O–H scission", "doubts": ["Some of these results are doubtful; see the notes after them."], "sort": "scission of its O–H bond", "lengths_at_its_top_Å": {"O–H, parting": 1.51}, "bader_charge_of_the_gas's_atoms_at_its_end_e": -0.95, "vibrations": "calculated", "log10_prefactor_per_second_at_250_C": 13.1, "notes_on_the_results": {"doubts": ["By r²SCAN+rVV10 at 250 °C its H could return within a second, so its rate holds only if that H is carried off."]}}, "other_reactions": [{"equation": "AcOH → C₂H₃O₂* + H*, by C–H scission"}]}, "Ta₂O₅": {"whole_molecule": {"held_by": "1 bond between its O and the face's Ta and 1 hydrogen bond between its H and the face's O", "shortest_distances_Å": {"its O to the face's Ta": 2.16, "its H to the face's O": 1.44}, "its_most_stretched_bond": "O–H, by 10%", "bader_charge_of_the_bound_molecule_e": 0.02, "binding_energy_eV": {"r²SCAN+rVV10": -1.56, "rev-vdW-DF2": -1.42, "optB88-vdW": -1.59, "HSE06-D3(BJ)": -1.51, "ωB97M-V": -1.53, "spread": "0.17 eV (11%)"}, "vibrations": "calculated", "desorption": {"log10_prefactor_per_second_at_250_C": 18.1, "log10_rate_constant_per_second": {"r²SCAN+rVV10": [0.2, 3.6, 5.9], "rev-vdW-DF2": [1.8, 5.0, 7.1], "optB88-vdW": [-0.2, 3.3, 5.7], "HSE06-D3(BJ)": [0.8, 4.1, 6.3], "ωB97M-V": [0.5, 3.9, 6.2], "spread": [2.0, 1.7, 1.4]}}}, "fastest_reaction_by_r²SCAN+rVV10_at_250_C": {"equation": "OH* + AcOH → OAc* + H₂O (one of its paths)", "doubts": ["Its top is the highest structure on the lowest way through all that DFT's search calculated, and may be no true saddle.", "Its rate, and any one energy for its whole equation, let the by-product leave as the product takes its settled form, which has more bonds to the face. No barrier to that was searched for, so the rate is an upper limit.", "Some of these results are doubtful; see the notes after them."], "sort": "condensation of its O–H with the face's O–H group", "lengths_at_its_top_Å": {"O–H, parting": 1.18, "H–O, forming": 1.23, "Ta–O, forming": 2.1}, "reaction_energy_with_the_by_product_in_the_gas_eV": {"r²SCAN+rVV10": -0.31, "rev-vdW-DF2": -0.27, "optB88-vdW": -0.33, "HSE06-D3(BJ)": -0.28, "ωB97M-V": -0.33, "spread": "0.06 eV (19%)"}, "vibrations": "calculated and estimated", "log10_prefactor_per_second_at_250_C": 12.4, "notes_on_the_results": {"doubts": ["An approximate top stands in for its transition state, so its rate is rough."]}}, "other_reactions": [{"equation": "AcOH → OAc* + H*, by O–H scission", "notes_on_the_results": {"doubts": ["At 250 °C its product mostly falls back."]}}, {"equation": "OH* + AcOH → OAc* + H₂O (one of its paths)", "doubts": ["Some of these results are doubtful; see the notes after them."], "r²SCAN+rVV10": {"reaction_energy_with_the_by_product_in_the_gas_eV": -0.48}, "notes_on_the_results": {"doubts": ["Its top has no imaginary vibration among the atoms that were moved, so it's very flat, or needs more of the face to move.", "Its saddle is that of one stage of the reaction, and wasn't joined to the reactants and the product, so a higher one may lie on the way."]}}]}}, "inhibitor_layers": {"Cu(111)": {"form": "a layer of C₂H₃O₂ from AcOH, held by O–Cu bonds (AcOH → C₂H₃O₂* + ½ H₂)", "molecules_in_the_cell": 10, "molecules_per_nm2": 6.7, "height_Å": 4.5, "bonds_to_the_face": {"O–Cu": {"for_each_molecule": 2.2, "mean_Å": 2.01}}, "share_of_the_face_hidden_from_above": 0.97, "widest_opening_from_above_Å": 0.6, "widest_opening_with_one_missing_Å": 2.1, "energy_of_adding_the_first_eV": {"r²SCAN+rVV10": -0.81, "rev-vdW-DF2": -0.52, "optB88-vdW": -0.62, "spread": "0.29 eV (36%)"}, "loss_by_heat": {"equation": "C₂H₃O₂* → C₂H₃O* + O*", "doubts": ["An acid's layer on a metal may also decompose by C–H scission, which wasn't searched, and so may go far sooner than this.", "Some of these results are doubtful; see the notes after them."], "reaction_energy_eV": {"r²SCAN+rVV10": 2.23, "rev-vdW-DF2": 2.28, "optB88-vdW": 2.32, "spread": "0.09 eV (4%)"}, "vibrations": "calculated and estimated", "log10_rate_of_crossing_its_top_per_molecule_per_second": {"r²SCAN+rVV10": [-14.0, -8.8, -5.3], "rev-vdW-DF2": [-14.0, -8.8, -5.3], "optB88-vdW": [-14.5, -9.2, -5.6], "spread": [0.5, 0.4, 0.3]}, "notes_on_the_results": {"doubts": ["By r²SCAN+rVV10 at 250 °C its product mostly falls back, so its rate of crossing is an upper limit on its decomposing by this path.", "In C₂H₃O₂* → C₂H₃O* + O* nothing was followed to the gas. Its products lie where the path ended, which may be far above their lowest places. So the molecule may decompose nearly as fast as it crosses that top.", "At the top of C₂H₃O₂* → CH₃* + CO₂ one of the face's Cu atoms is pulled 3.0 Å out of it. The top's energy includes that, so it isn't the reaction's on a flat face."]}}, "loss_by_H₂O": {"equation": "C₂H₃O₂* + H₂O → AcOH + OH*", "doubts": ["Some of these results are doubtful; see the notes after them."], "reaction_energy_with_the_by_product_in_the_gas_eV": {"r²SCAN+rVV10": 0.68, "rev-vdW-DF2": 0.58, "optB88-vdW": 0.72, "spread": "0.14 eV (21%)"}, "vibrations": "calculated", "log10_rate_per_molecule_per_second": {"r²SCAN+rVV10": [-0.4, 0.9, 1.3], "rev-vdW-DF2": [-1.0, -0.6, -0.3], "optB88-vdW": [-1.1, -0.4, -0.1], "spread": [0.7, 1.5, 1.6]}, "notes_on_the_results": {"doubts": ["This is of H₂O's binding. The face has rearranged under the bound molecule, in that 2 of its Cu–O bonds parted. The binding includes that, and no barrier to it was searched for."]}}}, "Ta₂O₅": {"form": "a layer of C₂H₃O₂ from AcOH, held by O–Ta bonds, in place of some of the face's OH (AcOH + OH* → C₂H₃O₂* + H₂O)", "molecules_in_the_cell": 5, "molecules_per_nm2": 3.9, "height_Å": 2.2, "bonds_to_the_face": {"O–Ta": {"for_each_molecule": 1.4, "mean_Å": 2.11}, "C–Ta": {"for_each_molecule": 0.4, "mean_Å": 2.54}}, "hydrogen_bonds": {"its O–H to the face's O": {"for_each_molecule": 0.2, "mean_Å": 1.62}}, "share_of_the_face_hidden_from_above": 0.69, "widest_opening_from_above_Å": 3.2, "widest_opening_with_one_missing_Å": 5.7, "energy_of_adding_the_first_eV": {"r²SCAN+rVV10": -0.51, "rev-vdW-DF2": -0.48, "optB88-vdW": -0.57, "HSE06-D3(BJ)": -0.61, "ωB97M-V": -0.53, "spread": "0.13 eV (25%)"}, "loss_by_heat": {"equation": "AcOH* → AcOH", "doubts": ["Some of these results are doubtful; see the notes after them."], "reaction_energy_with_the_by_product_in_the_gas_eV": {"r²SCAN+rVV10": 1.08, "rev-vdW-DF2": 0.96, "optB88-vdW": 1.15, "HSE06-D3(BJ)": 1.09, "ωB97M-V": 1.03, "spread": "0.19 eV (18%)"}, "vibrations": "calculated and estimated", "log10_rate_per_molecule_per_second": {"r²SCAN+rVV10": [2.5, 4.6, 6.0], "rev-vdW-DF2": [3.4, 5.3, 6.6], "optB88-vdW": [3.7, 5.6, 6.8], "HSE06-D3(BJ)": [3.1, 5.1, 6.5], "ωB97M-V": [3.4, 5.3, 6.6], "spread": [1.2, 1.0, 0.8]}, "notes_on_the_results": {"doubts": ["Its top has no imaginary vibration among the atoms that were moved, so it's very flat, or needs more of the face to move.", "Its saddle is very loose, or another motion's.", "The step AcOH* → AcOH uses up a cell's 1 remaining acidic H, so by itself it can take at most 1 of its 5 molecules, and only thins the layer.", "The layer is crowded, in that its weakest molecule gains up to 0.5 eV less than a lone one in r²SCAN+rVV10. Any one molecule's loss can relieve that, so a fast loss may only thin the layer."]}}, "loss_by_H₂O": {"equation": "C₂H₃O₂* + H₂O → AcOH + OH*", "doubts": ["Some of these results are doubtful; see the notes after them."], "reaction_energy_with_the_by_product_in_the_gas_eV": {"r²SCAN+rVV10": 0.22, "rev-vdW-DF2": 0.1, "optB88-vdW": 0.21, "HSE06-D3(BJ)": 0.14, "ωB97M-V": 0.26, "spread": "0.16 eV (73%)"}, "vibrations": "calculated", "log10_rate_per_molecule_per_second": {"r²SCAN+rVV10": [4.8, 5.4, 5.5], "rev-vdW-DF2": [5.7, 5.6, 5.3], "optB88-vdW": [5.1, 5.5, 5.5], "HSE06-D3(BJ)": [5.4, 5.6, 5.5], "ωB97M-V": [4.7, 5.2, 5.3], "spread": [1.0, 0.4, 0.2]}, "notes_on_the_results": {"doubts": ["Bonds changed as its surface was relaxed, so that may differ from its description.", "This is of H₂O's binding. The face has rearranged under the bound molecule, in that 2 of its Ta–O bonds parted. The binding includes that, and no barrier to it was searched for.", "The layer is crowded, in that its weakest molecule gains up to 0.5 eV less than a lone one in r²SCAN+rVV10. Any one molecule's loss can relieve that, so a fast loss may only thin the layer."]}}}}, "precursor_on_a_full_layer": {"Cu(111)": {"cell": "1.48 nm², with 178 atoms in the slab and its layer, 2×2 k-points and a cutoff of 540 eV", "doubts": ["Some of these results are doubtful; see the notes after them."], "whole_molecule": {"held_by": "bonding of its Hf to an inhibitor's O", "shortest_distances_Å": {"its Hf to an inhibitor's O": 2.02}, "height_of_its_Hf_above_the_undisturbed_layer's_highest_heavy_atom_Å": 2.2, "bader_charge_of_the_bound_molecule_e": -0.16, "binding_energy_eV": {"r²SCAN+rVV10": -1.05, "rev-vdW-DF2": -0.76, "optB88-vdW": -0.94, "spread": "0.29 eV (28%)"}, "vibrations": "estimated", "desorption": {"log10_prefactor_per_second_at_250_C": 16.8, "log10_rate_constant_per_second": {"r²SCAN+rVV10": [5.0, 7.3, 8.8], "rev-vdW-DF2": [8.5, 10.1, 11.2], "optB88-vdW": [6.3, 8.4, 9.7], "spread": [3.5, 2.8, 2.4]}}}, "other_reactions": [{"equation": "[C₂H₃O₂]* + HfCl₄ → Cl* + [C₂H₃O₂]HfCl₃*, where the inhibitor's group is in square brackets", "r²SCAN+rVV10": {"reaction_energy_eV": -1.38}, "notes_on_the_results": {"doubts": ["At 250 °C its product mostly falls back."]}}], "notes_on_the_results": {"doubts": ["The search moved inhibitors by up to 2.6 Å across the face, and the energies include that. No barrier to those moves was calculated, so the layer may block more than this shows."]}}, "Ta₂O₅": {"note": "These take the layer as given, though r²SCAN+rVV10 doesn't show it to stay at 150 or 250 or 350 °C.", "not_searched": ["The layer leaves no site for exchange of its Cl with the face's O–H.", "The clean face's reaction HfCl₄ → HfCl₃* + Cl* wasn't searched here."], "whole_molecule": {"held_by": "bonding of its Hf to an inhibitor's O", "shortest_distances_Å": {"its Hf to an inhibitor's O": 2.11}, "height_of_its_Hf_above_the_undisturbed_layer's_highest_heavy_atom_Å": -0.9, "bader_charge_of_the_bound_molecule_e": -0.1, "binding_energy_eV": {"r²SCAN+rVV10": -1.78, "rev-vdW-DF2": -1.53, "optB88-vdW": -1.81, "HSE06-D3(BJ)": -1.96, "ωB97M-V": -1.89, "spread": "0.43 eV (24%)"}, "vibrations": "estimated", "desorption": {"log10_prefactor_per_second_at_250_C": 17.1, "log10_rate_constant_per_second": {"r²SCAN+rVV10": [-4.3, -0.2, 2.6], "rev-vdW-DF2": [-1.4, 2.2, 4.5], "optB88-vdW": [-4.6, -0.5, 2.3], "HSE06-D3(BJ)": [-6.5, -2.0, 1.1], "ωB97M-V": [-5.6, -1.2, 1.7], "spread": [5.1, 4.2, 3.4]}}}, "fastest_reaction_by_r²SCAN+rVV10_at_250_C": {"equation": "[C₂H₃O₂]H* + HfCl₄ → [C₂H₃O₂]HfCl₃* + HCl, where the inhibitor's group is in square brackets", "doubts": ["Some of these results are doubtful; see the notes after them."], "sort": "an attack at the inhibitor's own O–H", "lengths_at_its_top_Å": {"O–H, parting": 1.36, "H–Cl, forming": 1.46, "Hf–O, forming": 2.25}, "reaction_energy_with_the_by_product_in_the_gas_eV": {"r²SCAN+rVV10": -0.46, "rev-vdW-DF2": -0.3, "optB88-vdW": -0.55, "HSE06-D3(BJ)": -0.58, "ωB97M-V": -0.64, "spread": "0.34 eV (74%)"}, "desorption_barrier_of_the_by_product_eV": {"r²SCAN+rVV10": 0.33, "rev-vdW-DF2": 0.29, "optB88-vdW": 0.3, "HSE06-D3(BJ)": 0.28, "ωB97M-V": 0.24, "spread": "0.09 eV (27%)"}, "vibrations": "calculated and estimated", "log10_prefactor_per_second_at_250_C": 13.1, "notes_on_the_results": {"doubts": ["Its saddle wasn't followed down to the reactants and the products.", "Other bonds changed too, or an inhibitor was pushed up, and the energies include that."]}}}}, "precursor_on_a_layer_with_one_molecule_missing": {"Cu(111)": {"cell": "1.48 nm², with 171 atoms in the slab and its layer, 2×2 k-points and a cutoff of 540 eV", "doubts": ["Some of these results are doubtful; see the notes after them."], "not_searched": ["The products of scission of its Hf–Cl bond didn't keep their bonds as DFT relaxed them."], "whole_molecule": {"held_by": "bonding of its Hf to an inhibitor's O and bonding of its Cl to the face's Cu", "shortest_distances_Å": {"its Cl to the face's Cu": 2.35, "its Hf to an inhibitor's O": 2.06}, "height_of_its_Hf_above_the_undisturbed_layer's_highest_heavy_atom_Å": 0.4, "bader_charge_of_the_bound_molecule_e": -0.04, "binding_energy_eV": {"r²SCAN+rVV10": -2.28, "rev-vdW-DF2": -1.82, "optB88-vdW": -2.08, "spread": "0.46 eV (20%)"}, "vibrations": "estimated", "desorption": {"log10_prefactor_per_second_at_250_C": 16.8, "log10_rate_constant_per_second": {"r²SCAN+rVV10": [-9.6, -4.6, -1.1], "rev-vdW-DF2": [-4.2, -0.1, 2.6], "optB88-vdW": [-7.2, -2.6, 0.5], "spread": [5.4, 4.5, 3.7]}}}, "notes_on_the_results": {"doubts": ["The search moved inhibitors by up to 2.5 Å across the face, and the energies include that. No barrier to those moves was calculated, so the layer may block more than this shows."]}}, "Ta₂O₅": {"note": "These take the layer as given, though r²SCAN+rVV10 doesn't show it to stay at 150 or 250 or 350 °C.", "not_searched": ["The clean face's reaction HfCl₄ → HfCl₃* + Cl* wasn't searched here."], "whole_molecule": {"held_by": "bonding of its Hf to an inhibitor's O", "shortest_distances_Å": {"its Hf to an inhibitor's O": 2.11}, "height_of_its_Hf_above_the_undisturbed_layer's_highest_heavy_atom_Å": -1.4, "bader_charge_of_the_bound_molecule_e": -0.11, "binding_energy_eV": {"r²SCAN+rVV10": -2.04, "rev-vdW-DF2": -1.7, "optB88-vdW": -1.99, "HSE06-D3(BJ)": -2.15, "ωB97M-V": -2.24, "spread": "0.54 eV (26%)"}, "vibrations": "estimated", "desorption": {"log10_prefactor_per_second_at_250_C": 17.5, "log10_rate_constant_per_second": {"r²SCAN+rVV10": [-6.9, -2.2, 0.9], "rev-vdW-DF2": [-2.9, 1.0, 3.7], "optB88-vdW": [-6.2, -1.7, 1.4], "HSE06-D3(BJ)": [-8.2, -3.3, 0.0], "ωB97M-V": [-9.2, -4.1, -0.6], "spread": [6.3, 5.1, 4.3]}}}, "fastest_reaction_by_r²SCAN+rVV10_at_250_C": {"equation": "O–H* + HfCl₄ → O–HfCl₃* + HCl", "doubts": ["Some of these results are doubtful; see the notes after them."], "sort": "exchange of its Cl with the face's O–H", "lengths_at_its_top_Å": {"O–H, parting": 1.49, "H–Cl, forming": 1.39, "Hf–O, forming": 2.07}, "reaction_energy_with_the_by_product_in_the_gas_eV": {"r²SCAN+rVV10": -1.36, "rev-vdW-DF2": -1.18, "optB88-vdW": -1.43, "HSE06-D3(BJ)": -1.59, "ωB97M-V": -1.53, "spread": "0.41 eV (30%)"}, "desorption_barrier_of_the_by_product_eV": {"r²SCAN+rVV10": 0.46, "rev-vdW-DF2": 0.37, "optB88-vdW": 0.46, "HSE06-D3(BJ)": 0.49, "ωB97M-V": 0.43, "spread": "0.12 eV (26%)"}, "vibrations": "from the clean face and estimated", "log10_prefactor_per_second_at_250_C": 13.1, "notes_on_the_results": {"doubts": ["Other bonds changed too, or an inhibitor was pushed up, and the energies include that."]}}}}, "comparison": {"about": "These are calculated steps on ideal slabs, and no forecast of whether or where a film grows, even where the methods agree. A rule that we built on such steps called 22 of 50 published cases of selective deposition rightly (44%), where always saying “no selectivity” gets 25. What follows comes from the same states as the rates above. The precursor's uptake is how often an empty site gains it for at least a second. Where the bound molecule stays that long, every collision is assumed to count, less any that a calculated saddle before that state turns back. Otherwise it's the collisions times the chance of its likeliest reaction that leaves its central atom there. It has a range where a product can fall back or carry that atom off, or where the whole molecule, if it ignored its neighbours, would fill most sites but leaves within a second, as the further step that uses that state up takes a second or no time. Where r²SCAN+rVV10 has a by-product leave within that second, its calculated exit is the further step, and gives no range. By our own criterion the inhibitor stays where a lone molecule takes the layer's form within 100 s at 100 Pa, and then can't return to the gas within a second. A form that loses an H to a metal, or an acidic one to a bare metallic nitride's N or a metal's adsorbed O (whose hop to the metal is assumed), stays instead unless it's over 0.2 eV uphill in free energy, with that H adsorbed or gone as H₂ at 0.1 Pa, and always where we lack the H's energy. The layer is then taken to be complete, unless heat removes one of its molecules, or takes one over the top of a scission on a metal (other than a β hydrogen's), within a second, which may only thin it, and the precursor then has no rate. Nor has it where a form that wouldn't last crosses such a top, or loses one of two fragments other than H, sooner than it returns to the gas. Otherwise, where no form stays the surface is taken to be clean, though a few molecules may still break there, and where only another form does, whose layer wasn't calculated, the precursor has no rate. A layer is full by our own cut-off on what a further molecule gains, and a missing molecule's site is as it was before the inhibitor came. Further bonds, cross-links and reactions of a molecule's leftover ligands are left out, and only a few sorts of loss were searched. A form that has given off a by-product is assumed not to return, though on a hydroxylated oxide it might, by taking a neighbouring OH's proton.", "the_inhibitor's_fate": {"Cu(111)": {"note": "These leave out a possible way of decomposing, which wasn't searched.", "r²SCAN+rVV10": ["stays", "stays", "stays"], "rev-vdW-DF2": ["stays", "stays", "stays but may not fill its layer"], "optB88-vdW": ["stays", "stays", "stays"]}, "Ta₂O₅": {"r²SCAN+rVV10": ["is thinned by heat", "is thinned by heat", "is thinned by heat"], "rev-vdW-DF2": ["is thinned by heat", "is thinned by heat", "is thinned by heat"], "optB88-vdW": ["is thinned by heat", "is thinned by heat", "is thinned by heat"], "HSE06-D3(BJ)": ["is thinned by heat", "is thinned by heat", "is thinned by heat"], "ωB97M-V": ["is thinned by heat", "is thinned by heat", "is thinned by heat"]}}, "log10_of_the_precursor's_uptake_on_Cu(111)_over_that_on_Ta₂O₅": {"without the inhibitor": {"r²SCAN+rVV10": ["-3.0 to 0.0", "-5.5 to 0.0", "-7.2 to 0.0"], "rev-vdW-DF2": ["-8.8 to 0.0", "-10.2 to 0.0", "-11.1 to -0.1"], "optB88-vdW": ["-8.1 to 0.0", "-9.6 to 0.0", "-10.6 to 0.0"], "spread": [5.8, 4.7, 3.9]}}, "at_250_C": {"the inhibitor": "By r²SCAN+rVV10, on Cu(111) the inhibitor stays, and on Ta₂O₅ it is thinned by heat. On Cu(111) the layer's form lasts only if the H that it loses is carried off. On Cu(111) H₂O removes a better-held molecule of the layer in about 10^-1 s (C₂H₃O₂* + H₂O → AcOH + OH*, +0.7 eV). What that leaves can differ from the calculated gap. On Cu(111) the layer may decompose far sooner than calculated, by a scission that wasn't searched. On Ta₂O₅ heat removes a better-held molecule of the layer in very roughly 10^-5 s (AcOH* → AcOH, +1.1 eV), but that uses up the acidic H, and so only thins it. What that leaves can differ from the calculated gap. On Ta₂O₅ H₂O removes a better-held molecule of the layer in very roughly 10^-5 s (C₂H₃O₂* + H₂O → AcOH + OH*, +0.2 eV). What that leaves can differ from the calculated gap.", "without the inhibitor": "By r²SCAN+rVV10, on Cu(111) the precursor is taken up by reacting (HfCl₄ → HfCl₃* + Cl*), at about 10^-1 s⁻¹, or at about 10^4 s⁻¹ if that product, which can fall back, is used up at once. On Ta₂O₅ the precursor binds by 2.2 eV and stays, and is assumed to be taken up at every collision, which is an upper limit, as any barrier on its way in is left out. Its calculated uptake is left undecided between the two by all 3 methods."}}, "run_times": {"about": "Measured hours of all the calculations that this pair draws on, most of which other records share. A card is a GPU.", "programs": ["dft", "dft", "PET-MAD-S 1.6.0", "dft-python", "simple-dftd3 1.7"], "r²SCAN+rVV10": {"core_hours": 1023.97}, "rev-vdW-DF2": {"core_hours": 168.87}, "optB88-vdW": {"core_hours": 174.39}, "HSE06-D3(BJ)": {"core_hours": 23.58, "card_hours": 0.24}, "ωB97M-V": {"core_hours": 113.42, "card_hours": 0.56}, "searches, and other runs": {"core_hours": 758.88, "card_hours": 0.38}}}